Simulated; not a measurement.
{"formula": "C13H19NO", "space_group": "Cc", "property": "spin–orbit splittings at the band edges", "method": {"name": "r²SCAN with spin–orbit coupling", "program": "dft", "known_error": "In our tests on 11 semiconductors with no atom heavier than tellurium, r²SCAN's split-off energies were typically 5% under the measured ones (in Carrier and Wei, arXiv:cond-mat/0403409), while its gaps are usually too narrow, and its spin splittings have had only one test against measurement (Sakano et al., arXiv:1205.3005)."}, "notes": ["The bands, and so the gap, were made self-consistent with spin–orbit coupling, with no atom moved.", "The remaining notes are on the crystal's structure and ground state.", "In a crystal of molecules, the gap in r²SCAN+rVV10 was typically 35 to 45% narrower than by G₀W₀ in our tests."], "values": {"r²SCAN_gap_without_the_coupling_eV": 4.79, "r²SCAN_gap_with_the_coupling_eV": 4.79, "valence_top_at": "Γ", "conduction_bottom_at": "Γ", "valence_spin_splitting_meV": 0, "valence_spin_splitting_coefficient_α_eV_Å": "under 0.05", "conduction_spin_splitting_meV": 0, "conduction_spin_splitting_coefficient_α_eV_Å": "under 0.05"}, "structure": {"cell": {"a": 11.945, "b": 10.912, "c": 8.433, "beta": 94.37}, "sites": [["C", "4a", 0, 0.0484, 0], ["C", "4a", 0.0192, 0.2713, 0.0731], ["C", "4a", 0.0624, 0.1437, 0.1069], ["C", "4a", 0.0872, 0.3645, 0.0449], ["C", "4a", 0.1663, 0.299, 0.6379], ["C", "4a", 0.202, 0.3018, 0.4689], ["C", "4a", 0.2206, 0.1902, 0.7258], ["C", "4a", 0.331, 0.3104, 0.4648], ["C", "4a", 0.3492, 0.1967, 0.7376], ["C", "4a", 0.3551, 0.2864, 0.3001], ["C", "4a", 0.3737, 0.4402, 0.509], ["C", "4a", 0.3934, 0.2096, 0.5698], ["C", "4a", 0.397, 0.0807, 0.817], ["H", "4a", 0.0208, 0.0606, 0.8765], ["H", "4a", 0.0265, 0.0442, 0.5352], ["H", "4a", 0.0487, 0.1212, 0.2303], ["H", "4a", 0.0545, 0.4559, 0.0211], ["H", "4a", 0.0748, 0.2924, 0.635], ["H", "4a", 0.1528, 0.1408, 0.0942], ["H", "4a", 0.1774, 0.3522, 0.047], ["H", "4a", 0.1647, 0.3787, 0.4007], ["H", "4a", 0.1723, 0.2181, 0.4075], ["H", "4a", 0.19, 0.3838, 0.7013], ["H", "4a", 0.1938, 0.1845, 0.8466], ["H", "4a", 0.194, 0.105, 0.6649], ["H", "4a", 0.3297, 0.5064, 0.4296], ["H", "4a", 0.352, 0.4589, 0.63], ["H", "4a", 0.3778, 0.2824, 0.9416], ["H", "4a", 0.368, 0.0746, 0.9367], ["H", "4a", 0.3697, -0.0016, 0.7509], ["H", "4a", 0.3738, 0.1217, 0.5118], ["H", "4a", 0.4884, 0.0832, 0.8264], ["O", "4a", 0.386, 0.3008, 0.83], ["N", "4a", 0.3699, 0.267, 0.1687]], "relaxed_in": "r²SCAN+rVV10", "starting_structure": "a measured one from the Crystallography Open Database"}, "ground_state": {"method": "r²SCAN+rVV10", "program": "dft", "energy_above_hull_meV_per_atom": 133, "magnetic_order": "none"}, "notes_on_the_results": {"notes": ["Without the coupling, neither edge is a threefold level that lies clear of the other bands, so no split-off energy is given.", "Spins at the valence edge: the band's two branches lie within 1 meV of each other. Near Γ they have no splitting that is linear in k, or one with a coefficient under 0.05 eV Å.", "Spins at the conduction edge: the band's two branches lie within 1 meV of each other. Near Γ they have no splitting that is linear in k, or one with a coefficient under 0.05 eV Å.", "The remaining notes are on the crystal's structure and ground state.", "Its volume ends 7% smaller than in the measured structure from which it began. The calculation leaves out thermal and zero-point expansion."]}, "run_times": {"this_property": ["r²SCAN single point, 2 runs (68 atoms): 10 s (24 k-points) and 18 s (75 k-points) on 16 vCPUs.", "r²SCAN single point with band energies, 2 runs (68 atoms, 24 k-points): 13 s (bands at 5 k-points) and 32 s (bands at 52 k-points) on 16 vCPUs (AMD EPYC).", "r²SCAN+SOC single point with band energies (68 atoms, 24 k-points, with a search for the band edges over many further k-points): 1.7 min on 16 vCPUs (Intel Xeon).", "Together these used 47 vCPU-minutes."]}}